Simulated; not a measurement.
{"formula": "K2CaInSb2", "space_group": "Ibam", "property": "Bader charges", "method": {"name": "r²SCAN+rVV10, with Bader's analysis of the density", "program": "our DFT code", "known_error": "In our tests on over 100 crystals, our DFT code's and VASP's mean charges of an element differed by 0.01 e in the median, and by about 0.3 e at most, in perchlorates, where our DFT code's match a calculation with all the electrons."}, "notes": ["A Bader charge is not an oxidation state: in a salt it's usually smaller, and in an alloy it also counts how the atoms share the space.", "Our own script averages the atoms' charges, and gives any maximum of the density on a bond between two like atoms of a non-metal or metalloid to those atoms.", "Electrons between the atoms, as in an electride, count as an atom's unless the density has a maximum there.", "The values leave out spin–orbit coupling."], "values": {"mean_charges_e": {"K": 0.76, "Ca": 1.34, "In": 0.15, "Sb": -1.5}, "mean_basin_volumes_Å3": {"K": 25.5, "Ca": 16.3, "In": 29.7, "Sb": 59.1}}, "structure": {"cell": {"a": 7.034, "b": 16.576, "c": 7.383}, "sites": [["K", "8j", 0.2338, 0.3222, 0], ["Ca", "4a", 0, 0, 0.25], ["In", "4b", 0.5, 0, 0.25], ["Sb", "8j", 0.2456, 0.607, 0]], "relaxed_in": "r²SCAN+rVV10", "starting_structure": "a calculated one from the Alexandria database"}, "ground_state": {"method": "r²SCAN+rVV10", "program": "our DFT code", "energy_above_hull_meV_per_atom": 66, "magnetic_order": "none"}, "run_times": {"this_property": ["Our DFT code, r²SCAN+rVV10 single point with Bader charges (12 atoms, 200 k-points): 27 s on 16 vCPUs (Intel Xeon)."]}}